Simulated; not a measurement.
{"formula": "MoO3", "space_group": "P2_1/m", "property": "band gap's change with temperature", "method": {"name": "the non-adiabatic theory of Allen, Heine and Cardona, with r²SCAN's electrons and harmonic phonons from displaced atoms in a supercell", "program": "VASP 6.6.1, with our DFT code for the Born charges and the electronic permittivity; UPET 0.3.1 for the learned potentials; phonopy 4.13.0 to test the phonons; and our own scripts for the force constants, the longest polar waves and Fröhlich's estimate", "known_error": "In our tests on tetrahedral group IV, III–V and II–VI semiconductors, 12 slopes near 300 K were typically 12% off measurement, mostly too gentle, and 15 zero-point shifts 40% off (most against the values in Miglio et al., arXiv:2011.12765), mostly too large in size, but other crystals may err far more: in LiH the method missed nearly all of the gap's measured fall from 0 to 300 K."}, "notes": ["The phonons were calculated in one supercell, of 144 atoms and with one wave vector for its electrons, and interpolated to a mesh of 20×20×12, with a correction for longer polar waves.", "Any expansion would have been doubtful here, as the learned potential that gives it has no dispersion, which layers, chains and molecules need.", "A broadening of the levels by 20 meV leaves the polar phonons' part of the slope unsure by about 20%, and usually too steep.", "Each shift, and each change of the cell, is from the static crystal, whose atoms are at rest. A band edge's shift is positive upward in energy. The edges' wave vectors are the ground state's, and a real or warm crystal may order its valleys otherwise. Excitons, spin–orbit coupling and the phonons' anharmonicity are left out.", "The vibrations are calculated without rVV10, in the cell that was relaxed with it.", "In our tests on layered HfS₂ and MoSe₂, the gap's fall from 0 to 300 K at a fixed lattice was a fifth and a half of the measured one (PMC9502516 and PMC8978178), and the expansion made both misses larger.", "Fröhlich's binding, αħω, is what the field of the polar phonons alone would give a carrier at its band edge, and is only for comparison. Its mass is the square of the mean of √m over directions and over the edge's bands, a polar phonon's energy from the edge.", "A band edge's k is in the reciprocal vectors of the cell that is given.", "The remaining notes are on the crystal's structure and ground state.", "The gap in r²SCAN+rVV10 is typically 20 to 30% too narrow, by our tests."], "caution": "Some of these results are doubtful; see the notes after them.", "structure": {"cell": {"a": 3.906, "b": 3.677, "c": 7.076, "beta": 103.56}, "sites": [["Mo", "2e", 0.1672, 0.25, 0.2102], ["O", "2e", 0.2275, 0.25, 0.4517], ["O", "2e", 0.5961, 0.25, 0.1778], ["O", "2e", 0.9438, 0.25, 0.8674]], "relaxed_in": "r²SCAN+rVV10", "starting_structure": "a calculated one from the Materials Project"}, "values": {"slope_at_300_K_meV_per_K": null, "zero_point_shift_meV": null, "shift_at_300_K_meV": null}, "ground_state": {"method": "r²SCAN+rVV10", "program": "our DFT code", "energy_above_hull_meV_per_atom": 24, "band_gap_eV": 2.33, "magnetic_order": "none"}, "notes_on_the_results": {"notes": ["No value is given.", "In r²SCAN a phonon branch is imaginary or nearly so between the wave vectors that were calculated.", "Either the crystal is close to a distortion or the interpolation fails, and harmonic averages can't be trusted.", "Halving that mesh moves the shifts at 0 and 300 K by 6 and 90 meV, and the slope by 0.30 meV/K, which is too much to trust them.", "The run's numbers follow all the same, and may be far off.", "At a fixed lattice, zero-point motion moves the valence edge (at the zone-boundary point k = (0.5, 0.5, 0)) by +219 meV and the conduction edge (at the zone-boundary point k = (0, 0, 0.5)) by −197, and so the gap by −416.", "At 300 K these are +294, −238 and −532 meV.", "For comparison, the long-range field of polar phonons alone would bind a hole by 204 meV (α = 2.5, with ⟨√m⟩² = 2.4 electron masses), and an electron by 158 meV (α = 1.9, with ⟨√m⟩² = 1.5 electron masses).", "That is Fröhlich's αħω, with ε∞ = 5.1, ε₀ = 15.2 and a mean polar phonon of 84 meV.", "The phonons' mean energy is 52 meV.", "The atoms' root mean square displacements along one axis at 0 and 300 K are, in pm: O 6.0 and 10.3; Mo 3.3 and 7.6.", "The thermal expansion is left out, since in the learned potential PET-OMAD, which relaxes the structure in place of DFT, some modes change so steeply with strain that the approximation fails by 300 K, as it does near a soft mode or in a very anharmonic crystal.", "Taken at face value it gives a mean linear coefficient of −24.5 × 10⁻⁶/K.", "Without the expansion there are no totals.", "At a fixed lattice, the gap changes by −0.631 meV/K near 300 K.", "None of these shifts is settled.", "Some phonons come out imaginary or next to zero from the interpolation, and the imaginary ones are left out.", "A second run, in a wider supercell, could outlast the 20 hours that a run is given here.", "In VASP's runs for the vibrations, the gap between the wave vectors of the ground state's edges is 2.29 eV before any shift.", "The modes that slide and bend the layers are therefore rough, and so is the slope, which they feed.", "The remaining notes are on the crystal's structure and ground state.", "The crystal lies 24 meV per atom above another structure of this formula, in space group P2_1/c."]}, "run_times": {"this_property": ["Our DFT code, r²SCAN single point (8 atoms, 90 k-points): 6 s on 4 vCPUs (AMD EPYC).", "Our DFT code, r²SCAN DFPT permittivity and Born charges with their ground state (8 atoms, 90 k-points, further k-points of its own for the field's response): 7 s on 16 vCPUs (AMD EPYC).", "The learned potential PET-OMAD, relaxation, and quasi-harmonic phonons in supercells (8-atom unit cell): 2.8 min on 4 vCPUs (AMD EPYC)."]}}